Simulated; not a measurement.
{"formula": "LaAu2Ga2", "space_group": "I4/mmm", "property": "Mössbauer parameters", "of": {"nucleus": "197Au"}, "method": {"name": "r²SCAN", "program": "dft", "known_error": "Those of linear gold(I) were 11 to 38% too small, and those of square-planar gold(III) up to 1.9 mm/s off, most of all where the measured one is near zero."}, "notes": ["Spin–orbit coupling is left out, which can move the gradients at and beside Au. In our tests it moved some heavy elements' by next to nothing, and Bi's in Bi₂Se₃ by over half.", "The line was fitted to shifts from −1.47 to +2.45 mm/s, so one outside that range may be further off."], "caution": "The crystal's structure or ground state is in some doubt; see the notes after the results.", "structure": {"cell": {"a": 4.534, "c": 10.161}, "sites": [["La", "2a", 0, 0, 0], ["Au", "4d", 0, 0.5, 0.25], ["Ga", "4e", 0, 0, 0.3781]], "relaxed_in": "r²SCAN", "starting_structure": "a calculated one from the Alexandria database"}, "values": {"sites": {"Au": {"isomer_shift_mm_per_s": null, "quadrupole_splitting_mm_per_s": -0.42, "Vzz_1e21_V_per_m2": -3.93, "asymmetry": 0, "Vzz_axis": "along c"}}}, "ground_state": {"method": "r²SCAN", "program": "dft", "energy_above_hull_meV_per_atom": 34, "magnetic_order": "none"}, "notes_on_the_results": {"notes": ["The parameters are for atoms at rest. Velocities are for the γ ray of 77.3 keV. The splitting has the sign of eQVzz, for the ground level's tabulated quadrupole moment Q of +547 mb (Stone, IAEA, INDC(NDS)-0833, 2021).", "At Au the isomer shift comes out as +3.32 mm/s.", "By Löwdin's projections in the DFT code, Au's d orbitals hold 9.59 electrons, and dxy + dx²−y² − (dxz + dyz)/2 − dz² is +0.02, with z along the axis of Vzz. These counts move charge from anions to cations, so they compare only between sites with like neighbours, and to about 0.03 electron. A positive imbalance makes Vzz more positive, but uneven p orbitals, which aren't counted, often outweigh it.", "The isomer shift is against a source in Pt, from the density at the nucleus by a straight line that is fitted to the measured shifts of 12 sites. It misses those by nearly a fifth of their range, so the shift isn't given as a value.", "The remaining notes are on the crystal's structure and ground state.", "The crystal lies 34 meV per atom above another structure of this formula, one from Alexandria in space group P4/nmm."]}, "run_times": {"this_property": ["r²SCAN single point with electric field gradients (5 atoms, 3,888 k-points): 51 s on 4 vCPUs (Intel Xeon).", "r²SCAN single point with electric field gradients on a coarser k-mesh as a check (5 atoms, 2,025 k-points): 18 s on 4 vCPUs (Intel Xeon).", "r²SCAN single point (5 atoms, 864 k-points): 21 s on 4 vCPUs (Intel Xeon).", "Together these used 6.0 vCPU-minutes."]}}